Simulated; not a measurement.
{"formula": "CaIrIn5", "space_group": "P4/mmm", "property": "Bader charges", "method": {"name": "r²SCAN, with Bader's analysis of the density", "program": "our DFT code", "known_error": "In our tests on over 100 crystals, our DFT code's and VASP's mean charges of an element differed by 0.01 e in the median, and by about 0.3 e at most, in perchlorates, where our DFT code's match a calculation with all the electrons."}, "notes": ["Sites are numbered by element in the order of the structure's list, and are given only where an element's atoms differ by 0.05 e or more.", "A Bader charge is not an oxidation state: in a salt it's usually smaller, and in an alloy it also counts how the atoms share the space.", "Our own script averages the atoms' charges, and gives any maximum of the density on a bond between two like atoms of a non-metal or metalloid to those atoms.", "Electrons between the atoms, as in an electride, count as an atom's unless the density has a maximum there.", "The values leave out spin–orbit coupling."], "structure": {"cell": {"a": 4.665, "c": 7.508}, "sites": [["Ca", "1a", 0, 0, 0], ["Ir", "1b", 0, 0, 0.5], ["In", "1c", 0.5, 0.5, 0], ["In", "4i", 0, 0.5, 0.3019]], "relaxed_in": "r²SCAN", "starting_structure": "a calculated one from the Open Quantum Materials Database"}, "values": {"mean_charges_e": {"Ca": 1.29, "Ir": -1.37, "In": 0.02}, "charges_of_unlike_sites_e": {"In1": -0.53, "In2": 0.15}, "mean_basin_volumes_Å3": {"Ca": 14.1, "Ir": 25.3, "In": 24.8}}, "ground_state": {"method": "r²SCAN", "program": "our DFT code", "energy_above_hull_meV_per_atom": 0, "magnetic_order": "none"}, "run_times": {"this_property": ["Our DFT code, r²SCAN single point with Bader charges (7 atoms, 576 k-points): 22 s on 4 vCPUs (AMD EPYC)."]}}